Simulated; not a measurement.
{"formula": "MgAl7", "space_group": "Fm-3m", "property": "plasma frequency and Fermi velocity", "method": {"name": "r²SCAN", "program": "The DFT code and BoltzTraP2 26.3.1", "known_error": "In our tests on 28 metals, its plasma frequencies missed the measured ones by 13% in the median and were mostly too high, most of all in the magnets Fe and FeSn, at 1.7 and 2.6 times the measured."}, "notes": ["BoltzTraP2 interpolated the bands from 6545 irreducible k-points. The sums over the Fermi surface are at 300 K, without spin–orbit coupling. The plasma frequency is Drude's, unscreened. All electrons are taken to have one mean free path λ, which isn't calculated. Correlations that make electrons heavier are left out."], "values": {"plasma_frequency_eV": 9.85, "rms_fermi_velocity_1e5_m_per_s": 13.8, "resistivity_times_mean_free_path_1e-16_ohm_m2": 7.31}, "structure": {"cell": {"a": 8.095}, "sites": [["Mg", "4a", 0, 0, 0], ["Al", "4b", 0.5, 0.5, 0.5], ["Al", "24d", 0, 0.25, 0.25]], "relaxed_in": "r²SCAN", "starting_structure": "a calculated one from the Alexandria database"}, "ground_state": {"method": "r²SCAN", "program": "dft", "energy_above_hull_meV_per_atom": 20, "magnetic_order": "none"}, "notes_on_the_results": {"notes": ["On their own k-mesh, these sums have 0.32 states per eV and atom at the Fermi level."]}, "run_times": {"this_property": ["r²SCAN single point with band energies, 3 runs (8 atoms, 7×7×7 k-mesh): from 6 s (bands at 29 k-points) to 9 s (bands at 145 k-points) on 4 vCPUs (AMD EPYC), summing to 23 s.", "r²SCAN single point with band energies, 12 runs (8 atoms, 7×7×7 k-mesh): from 4 s (bands at 320 k-points) to 14 s (bands at 2,456 k-points) on 16 vCPUs (AMD EPYC), summing to 96 s.", "BoltzTraP2, band interpolation and Boltzmann transport, 6 runs (8 atoms, 7 bands): from 11 s (72 irreducible k-points) to 84 s (2,456 irreducible k-points) on 4 vCPUs (Intel Xeon), summing to 2.6 min.", "BoltzTraP2, band interpolation and Boltzmann transport (8 atoms, 7 bands, 6,545 irreducible k-points): 9.5 min on 32 vCPUs (AMD EPYC).", "Together these used 5.7 vCPU-hours."]}}